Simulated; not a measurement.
{"formula": "Mg2TaN3", "space_group": "Cmc2_1", "property": "surface energy and band edges", "of": {"face": "(0 1 0)", "termination": "Mg2TaN3, with Mg2TaN3 at 1.01 Å beneath it as cut"}, "method": {"name": "r²SCAN on a slab, with HSE06 for the band edges that are marked so", "program": "dft", "known_error": "In our tests on ten faces, ionisation energies were on average 0.4 eV off in HSE06 and 0.8 in r²SCAN, and up to 1.1 and 1.7 too low (MgO), and seven faces' affinities 0.3 and 0.4 eV off on average, and up to 0.9 and 1.2; the surface energy is untested."}, "notes": ["The band edges are the crystal's own, and leave out the face's states in the gap.", "The cut breaks 7.5 Mg–N (2.08 Å) and 3.8 Ta–N (2.00 Å) bonds per nm², for the two new faces together.", "The slab is bare and stoichiometric. A learned potential (PET-OMat) chose its cut and starting positions, from which r²SCAN relaxed it, with its middle held. A reconstruction may have been missed.", "The values leave out spin–orbit coupling.", "The remaining notes are on the crystal's structure and ground state.", "The gap in r²SCAN is typically 20 to 30% too narrow, by our tests."], "structure": {"cell": {"a": 10.123, "b": 5.94, "c": 5.259}, "sites": [["Mg", "8b", 0.1696, 0.1612, 0], ["Ta", "4a", 0, 0.3321, 0.4995], ["N", "4a", 0, 0.3498, 0.876], ["N", "8b", 0.1557, 0.176, 0.3994]], "relaxed_in": "r²SCAN", "starting_structure": "a calculated one from the Materials Project", "slab": {"atoms": 72, "thickness_A": 17.8, "surface_cell": {"a": 5.26, "b": 10.12, "gamma": 90.0}}}, "values": {"surface_energy_J_per_m2": 1.85, "ionisation_energy_eV": 4.58, "electron_affinity_eV": 1.16, "ionisation_energy_hse06_eV": 5.0, "electron_affinity_hse06_eV": 0.83, "gap_at_face_eV": 1.24, "filled_surface_states_above_valence_top_eV": 0.32, "empty_surface_states_below_conduction_bottom_eV": 1.86, "tensile_surface_stress_averaged_over_directions_N_per_m": -0.1, "outer_atoms_move_out_from_slab_middle_A": {"N": -0.08, "Ta": 0.06, "Mg": -0.29}}, "ground_state": {"method": "r²SCAN", "program": "dft", "energy_above_hull_meV_per_atom": 53, "magnetic_order": "none"}, "notes_on_the_results": {"notes": ["The remaining notes are on the crystal's structure and ground state.", "The crystal lies 53 meV per atom above another structure of this formula, one built by analogy with a form of Mg₂NbN₃, in space group C2/m."]}, "run_times": {"this_property": ["The learned potential PET-OMat, first guess at the structure, which DFT may not use (12 atoms): 10 s on 4 vCPUs (AMD EPYC).", "The learned potential PET-OMat, screening and relaxations of candidate slabs, 3 runs (at most 128 atoms): from 90 s (1 face) to 5.2 min (12 faces) on 16 vCPUs, summing to 8.2 min.", "r²SCAN relaxation in a fixed cell, 2 runs (12 k-points, cell with vacuum): 34 s (48 atoms, 2 steps) and 69 s (36 atoms, 4 steps) on 4 vCPUs.", "r²SCAN relaxation in a fixed cell (48 atoms, 8 k-points, cell with vacuum, 6 steps): 48 s on 16 vCPUs (AMD EPYC).", "r²SCAN single point, 5 runs: from 11 s (12 atoms, 72 k-points) to 3.0 min (48 atoms, 8 k-points, cell with vacuum) on 4 vCPUs, summing to 5.9 min.", "r²SCAN single point with band energies (48 atoms, 16 k-points, bands at 28 k-points, cell with vacuum): 59 s on 16 vCPUs (AMD EPYC).", "r²SCAN single point with band energies (12 atoms, 48 k-points, bands at 1 k-point): 6 s on 4 vCPUs (AMD EPYC).", "HSE06 single point with band energies (12 atoms, 36 k-points, bands at 3 k-points): 12 s on 16 vCPUs (AMD EPYC).", "r²SCAN single point with band energies (12 atoms, 36 k-points, bands at 1 k-point): 8 s on 4 vCPUs (AMD EPYC).", "r²SCAN single point with band energies, 3 runs (cell with vacuum): from 32 s (36 atoms, 16 k-points, bands at 28 k-points) to 49 s (72 atoms, 8 k-points, bands at 18 k-points) on 16 vCPUs (AMD EPYC), summing to 1.9 min.", "r²SCAN single point, 7 runs: from 14 s (12 atoms, 80 k-points) to 36 s (48 atoms, 6 k-points, cell with vacuum) on 4 vCPUs (AMD EPYC), summing to 2.6 min.", "r²SCAN single point, 3 runs (cell with vacuum): from 15 s (36 atoms, 16 k-points) to 19 s (72 atoms, 8 k-points) on 16 vCPUs (AMD EPYC), summing to 51 s.", "HSE06 single point, 4 runs (cell with vacuum): from 29 s (24 atoms, 9 k-points) to 84 s (48 atoms, 6 k-points) on 16 vCPUs (AMD EPYC), summing to 3.1 min.", "r²SCAN relaxation in a fixed cell, 5 runs (cell with vacuum): from 11 s (24 atoms, 12 k-points, 5 steps) to 28 s (72 atoms, 8 k-points, 4 steps) on 16 vCPUs (AMD EPYC), summing to 96 s.", "Together these used 5.4 vCPU-hours.", "These runs were for 4 cuts of its faces together."]}}